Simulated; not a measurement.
{"formula": "BaZn(SeO4)2", "space_group": "R-3", "property": "large polarons", "method": {"name": "r²SCAN, by Fröhlich's model and Feynman's solution of it, from the band masses, the Born charges and the vibrations at Γ", "program": "dft", "known_error": "In our tests on six simple semiconductors and halides, the electrons' coupling lay within 20% of the value that follows from measurements in five (listed by Devreese, arXiv:cond-mat/0004497) and was half of it in CuCl (whose measured phonon we took from memory), and holes, edges of d or f bands and compounds of Pb, Bi or Po weren't tested."}, "notes": ["Spin–orbit coupling is left out. Where an edge is made of the levels of Se, other than s levels, it can change that carrier's mass severalfold, and the other values change with the mass.", "Masses are in electron masses, at the polar phonons' energy from each band edge, and α is the Fröhlich coupling. The model leaves out short-range forces, which can trap a carrier whatever its α.", "Here k is in the reciprocal vectors of the cell that is given.", "The remaining notes are on the crystal's structure and ground state.", "The gap in r²SCAN is typically 20 to 30% too narrow, by our tests."], "structure": {"cell": {"a": 5.031, "c": 22.607}, "sites": [["Ba", "3a", 0, 0, 0], ["Zn", "3b", 0, 0, 0.5], ["Se", "6c", 0, 0, 0.2415], ["O", "6c", 0, 0, 0.3146], ["O", "18f", 0.013, 0.3567, 0.8882]], "relaxed_in": "r²SCAN", "starting_structure": "a calculated one from the Alexandria database"}, "values": {"electron_frohlich_coupling": 2.95, "electron_polaron_binding_meV": 121, "electron_polaron_mass_m_e": 0.92, "hole_frohlich_coupling": null, "hole_polaron_binding_meV": null, "hole_polaron_mass_m_e": null, "mean_longitudinal_polar_phonon_meV": 39}, "ground_state": {"method": "r²SCAN", "program": "dft", "energy_above_hull_meV_per_atom": 23, "magnetic_order": "none"}, "notes_on_the_results": {"notes": ["ε∞ is 3.15 and ε₀ is 9.35, and 1/ε∞ − 1/ε₀, as a mean over directions, is 0.211. The longitudinal polar modes that screen most lie between 15 and 113 meV. One mean stands for them only roughly.", "Electrons, at Γ: the conductivity mass is 0.50, and α uses ⟨√m⟩² = 0.50. Summed over the polar modes, α is 2.95, and with a mean phonon of 39 meV the length √(ħ/2mω) is 13.9 Å. The polaron is bound by 121 meV, and its mass is 0.92.", "Holes, at the zone-boundary point k = (0, 0, 1.5): the conductivity mass is 2.4, and α uses ⟨√m⟩² = 2.4, over 2 bands. Summed over the polar modes, α is 6.38, and with a mean phonon of 39 meV the length √(ħ/2mω) is 6.4 Å. The polaron is bound by 285 meV, and its mass is 25. The bands' mixing, which is left out, would make the polaron heavier. By direction and band, the masses run from about 1.3 to 5.2 or more, so one mass stands for them only roughly. The polaron's binding and mass are unsure, since so strongly coupled a carrier may well trap itself and hop, which a large polaron's model doesn't describe. None of these numbers for the holes counts as a value, since in r²SCAN another valley at the zone-boundary point k = (0.5, 0, 0.5), or a flat stretch of the band, lies within 0.05 eV of their edge, and the model leaves that out."]}, "run_times": {"this_property": ["r²SCAN DFPT Γ-point phonons, permittivity and Born charges with their ground state (12 atoms, 64 k-points, further k-points of its own for the field's response): 19 s on 16 vCPUs (Intel Xeon).", "r²SCAN single point with band energies, 5 runs (12 atoms, 64 k-points): from 7 s (bands at 37 k-points) to 25 s (bands at 77 k-points) on 4 vCPUs, summing to 83 s.", "Together these used 11 vCPU-minutes."]}}